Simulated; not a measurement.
{"formula": "Pt3AuZn8", "space_group": "I4/mmm", "property": "relaxed structure and formation energy", "method": {"name": "r²SCAN", "program": "our DFT code", "known_error": "On alloys and other crystals with few anions or none in our tests, it missed measured formation enthalpies by 0.05 eV per atom and volumes by 1.5% on average. Its competing phases and elements may have used any of our builds. Put on one zero, their energies agreed within 0.13 meV per atom in nine of ten, but about one magnetic run in fifty ended in another state."}, "notes": ["The values with spin–orbit coupling rest on a further run, with no atom moved. All the others leave it out. In our tests on six compounds, our DFT code and VASP differed by 0.01 eV per atom on average in the coupling's effect on the formation energy.", "The hull is built from a list of measured and predicted phases of these elements, in the same method. Most of those were relaxed by a learned potential and then loosely by DFT, which in a few left the potential's cell as it was.", "In our tests the cohesive energies of 22 transition metals missed by 0.4 eV per atom on average, and a compound carries its elements' errors in proportion.", "The states at the Fermi level are averaged over about 0.1 eV.", "A label such as Pt1 counts that element's sites, in the structure's order.", "The formation energy is relative to fcc Pt, fcc Au and hcp Zn.", "Our list of phases has no other structure of this formula, so none was compared."], "values": {"formation_energy_eV_per_atom": -0.349, "energy_above_hull_meV_per_atom": 93, "cohesive_energy_eV_per_atom": 3.04, "band_gap_eV": 0.0, "states_at_fermi_level_per_eV_per_atom": 0.3, "unenhanced_sommerfeld_coefficient_mJ_per_K2_per_mol_of_atoms": 0.7, "density_g_per_cm3": 10.37, "volume_Å3_per_atom": 17.41, "magnetic_order": "none", "formation_energy_with_spin_orbit_eV_per_atom": -0.332, "band_gap_with_spin_orbit_eV": 0.0, "states_at_fermi_level_with_spin_orbit_per_eV_per_atom": 0.27, "dimensions_of_bonding": 3, "is_polar": false, "nearest_neighbours_Å": {"Pt–Zn": 2.55, "Au–Zn": 2.63}, "neighbours": {"Pt1": "8 Zn at 2.55 Å [cube]", "Pt2": "8 Zn at 2.55 Å [cube]", "Au": "8 Zn at 2.63 Å [cube]", "Zn": "3 Pt at 2.55 Å, 1 Au at 2.63 Å and 6 Zn at 2.89 to 3.06 Å"}, "lowest_mixture_of_other_formulas": [{"formula": "PtZn2", "space_group": "Cmcm", "share_of_atoms": 0.5, "formation_energy_eV_per_atom": -0.512, "structure_is_from": "Alexandria"}, {"formula": "PtZn3", "space_group": "I4/mmm", "share_of_atoms": 0.333, "formation_energy_eV_per_atom": -0.441, "structure_is_from": "the Materials Project"}, {"formula": "AuZn", "space_group": "P2_13", "share_of_atoms": 0.167, "formation_energy_eV_per_atom": -0.232, "structure_is_by_analogy": true}], "energy_above_that_mixture_meV_per_atom": 93}, "structure": {"cell": {"a": 5.915, "c": 11.944}, "sites": [["Pt", "2a", 0, 0, 0], ["Pt", "4d", 0, 0.5, 0.25], ["Au", "2b", 0, 0, 0.5], ["Zn", "16m", 0.244, 0.244, 0.1279]], "relaxed_in": "r²SCAN", "before_relaxation": {"source": "a calculated one from the Alexandria database", "space_group": "Fmmm", "cell": {"a": 7.915, "b": 8.619, "c": 12.649}, "sites": [["Pt", "4a", 0, 0, 0], ["Pt", "8f", 0.25, 0.25, 0.25], ["Au", "4b", 0, 0, 0.5], ["Zn", "16m", 0, 0.2447, 0.1187], ["Zn", "16n", 0.243, 0, 0.1372]]}}, "notes_on_the_results": {"notes": ["DFT reaches this structure both by itself and after a learned potential has taken the relaxation's first steps. No distortion of lower symmetry was looked for, except any that an order of spins or orbitals brings, so the crystal may be unstable against one.", "The crystal's relaxation began in space group Fmmm with 12 atoms in the primitive cell, and ended within 0.03 Å of the higher symmetry of space group I4/mmm.", "The AuZn in the mixture lies 10 meV per atom below a measured form, which is in space group Pm-3m (COD 1510322).", "No lower state came from starting with parallel or opposed spins."]}, "run_times": {"relaxation_and_ground_state": ["The learned potential PET-MAD, first guess at the structure, which DFT may not use (12 atoms): 10 s on 4 vCPUs (Intel Xeon).", "Our DFT code, r²SCAN single point, 8 runs (12 atoms): from 7 s (144 k-points, light settings) to 17 s (144 k-points, spin-polarised, light settings) on 4 vCPUs, summing to 1.7 min.", "Our DFT code, r²SCAN single point, 4 runs: from 13 s to 36 s (both of those: 24 atoms, 72 k-points, spin-polarised, light settings) on 16 vCPUs, summing to 82 s.", "Our DFT code, r²SCAN relaxation, 2 runs (12 atoms): 9 s (200 k-points, 6 steps) and 26 s (432 k-points, 8 steps) on 16 vCPUs.", "Our DFT code, r²SCAN relaxation, 2 runs (12 atoms, 75 k-points): 13 s (2 steps) and 22 s (6 steps) on 4 vCPUs (Intel Xeon).", "Our DFT code, r²SCAN single point with band energies (12 atoms, 200 k-points, bands at 196 k-points): 11 s on 16 vCPUs (AMD EPYC).", "Our DFT code, r²SCAN single point with density of states (12 atoms, 5×5×5 k-mesh, 10×10×10 k-mesh for the density of states): 12 s on 16 vCPUs (Intel Xeon).", "Our DFT code, r²SCAN+SOC single point with density of states (12 atoms, 5×5×5 k-mesh, 10×10×10 k-mesh for the density of states): 64 s on 16 vCPUs (Intel Xeon).", "Together these used 64 vCPU-minutes."]}}